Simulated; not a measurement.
{"formula": "KYMnS3", "space_group": "Cmcm", "property": "refractive index and optical absorption", "method": {"name": "r²SCAN+rVV10 by independent particles, moved to HSE06's gap, without excitons, local fields, phonons or spin–orbit coupling", "program": "dft", "known_error": "We have no test on magnets, and in our tests on 54 other crystals with direct gaps over 1.2 eV, it missed the refractive index measured below the gap by 3% on average."}, "notes": ["In a magnet one shift for all transitions is crude, and those within an ion's own shell, which colour many such crystals, are missing.", "The onsets share the error of HSE06's gap. In our tests on eight chalcogenides of divalent manganese, HSE06 missed the measured gap by 0.3 eV on average, and was about 1 eV too narrow in the one oxide.", "The remaining notes are on the crystal's structure and ground state.", "Without a U, the gap in r²SCAN+rVV10 of a compound with moments on an open d shell can be several times too narrow.", "r²SCAN+rVV10 can choose the wrong magnetic order, or give one to a crystal that really has none."], "structure": {"cell": {"a": 3.998, "b": 13.877, "c": 10.607}, "sites": [["K", "4c", 0, 0.2579, 0.25], ["Y", "4a", 0, 0, 0], ["Mn", "4c", 0, 0.5374, 0.25], ["S", "4c", 0, 0.9393, 0.25], ["S", "8f", 0, 0.3735, 0.5628]], "relaxed_in": "r²SCAN+rVV10", "starting_structure": "a calculated one from the Alexandria database"}, "values": {"refractive_index_at_long_wavelengths": 2.18, "electronic_permittivity": 4.76, "refractive_index_at_589_nm": 2.29, "refractive_index_at_589_nm_by_polarisation": {"along a": 2.35, "along b": 2.14, "along c": 2.38}, "birefringence_at_long_wavelengths": 0.186, "birefringence_at_589_nm": 0.247, "abbe_number": 13, "onset_of_direct_absorption_at_1_per_μm_eV": 3.34, "onset_above_band_gap_eV": 0.26, "onset_of_direct_absorption_at_10_per_μm_eV": 3.46, "direct_absorption_at_589_nm_per_μm": 0, "efficiency_of_an_ideal_solar_cell_0.5_μm_thick_by_direct_absorption_percent": 2.1}, "ground_state": {"method": "r²SCAN+rVV10", "program": "dft", "energy_above_hull_meV_per_atom": 38, "magnetic_order": "antiferromagnetic"}, "notes_on_the_results": {"notes": ["Every transition is moved up by 1.07 eV, which makes the least direct gap 3.15 eV, as in HSE06. The band gap in HSE06 is 3.08 eV, and without phonons nothing is absorbed between the two.", "The transition across r²SCAN+rVV10's least direct gap is forbidden or nearly so: its Kane energy 2|p|²/m is under 0.01 eV. The first transition at that point whose mean Kane energy is 1 eV or more lies 2.25 eV higher.", "Some polarisation reaches 1 per μm at 3.31 eV, and at 3.49 eV all of them do, a spread of 0.18 eV. By axis, it is first reached at 3.31 eV along a, 3.49 eV along b and 3.34 eV along c.", "Up to 10 eV, the mean ε₂, smoothed by 0.1 eV, has 5 peaks, of which the lowest in energy and the most prominent are 4.2 at 3.9 eV, 5.3 at 5.8 eV, 5.8 at 7.7 eV and 5.9 at 9.2 eV.", "Sunlight (AM1.5G) offers 1.5 mA/cm² above the band gap of 3.08 eV, of which a film 500 nm thick on a mirror, with no reflection at its front, absorbs 0.8 by direct transitions. With only the radiative loss of a perfect absorber with that gap, a film's efficiency would be 2.1%."]}, "run_times": {"this_property": ["HSE06 single point with band energies (24 atoms, 12 k-points, bands at 6 k-points, spin-polarised): 2.6 min on 16 vCPUs (Intel Xeon).", "r²SCAN+rVV10 single point with independent-particle optics (24 atoms, 72 k-points, 36-point k-mesh for the optics, 254 bands, k·p interpolation between the k-points, spin-polarised): 5.3 min on 16 vCPUs (Intel Xeon).", "r²SCAN+rVV10 single point with independent-particle optics (24 atoms, 72 k-points, 1 k-point for the optics, 82 empty bands, spin-polarised): 63 s on 16 vCPUs (Intel Xeon).", "Together these used 2.4 vCPU-hours."]}}